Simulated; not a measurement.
{"formula": "TaPt2", "space_group": "Cmcm", "property": "plasma frequency and Fermi velocity", "method": {"name": "r²SCAN", "program": "The DFT code and BoltzTraP2 26.3.1", "known_error": "In our tests on 28 metals, its plasma frequencies missed the measured ones by 13% in the median and were mostly too high, most of all in the magnets Fe and FeSn, at 1.7 and 2.6 times the measured."}, "notes": ["BoltzTraP2 interpolated the bands from 345 irreducible k-points. The sums over the Fermi surface are at 300 K, without spin–orbit coupling. The plasma frequency is Drude's, unscreened. All electrons are taken to have one mean free path λ, which isn't calculated. Correlations that make electrons heavier are left out."], "values": {"plasma_frequency_eV": 4.34, "rms_fermi_velocity_1e5_m_per_s": 5.74, "resistivity_times_mean_free_path_1e-16_ohm_m2": 15.9, "lowest_plasma_frequency_eV": 3.89, "highest_plasma_frequency_eV": 4.66, "resistivity_times_mean_free_path_along_best_axis_1e-16_ohm_m2": 13.9, "resistivity_times_mean_free_path_along_worst_axis_1e-16_ohm_m2": 18.7}, "structure": {"cell": {"a": 8.436, "b": 4.808, "c": 4.768}, "sites": [["Ta", "4c", 0, 0.2324, 0.25], ["Pt", "8g", 0.162, 0.7212, 0.25]], "relaxed_in": "r²SCAN", "starting_structure": "a measured one from the Crystallography Open Database"}, "ground_state": {"method": "r²SCAN", "program": "dft", "energy_above_hull_meV_per_atom": 0, "magnetic_order": "none"}, "notes_on_the_results": {"notes": ["The plasma frequency is 4.66 eV along c, 4.42 along b and 3.89 along a, with a root mean square of 4.34.", "The resistivity times λ is 13.9 × 10⁻¹⁶ Ω m² along c, 15.9 along b and 18.7 along a, with a harmonic mean of 15.9."]}, "run_times": {"this_property": ["r²SCAN single point with band energies, 2 runs (6 atoms, 448 k-points): 9 s (bands at 137 k-points) and 14 s (bands at 320 k-points) on 4 vCPUs (AMD EPYC).", "r²SCAN single point with band energies (6 atoms, 448 k-points, bands at 345 k-points): 11 s on 16 vCPUs (AMD EPYC).", "BoltzTraP2, band interpolation and Boltzmann transport, 2 runs (6 atoms, 2 bands): 7 s (137 irreducible k-points) and 8 s (345 irreducible k-points) on 4 vCPUs (AMD EPYC).", "Together these used 5.5 vCPU-minutes."]}}